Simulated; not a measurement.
{"formula": "CoAuS2", "space_group": "R-3m", "property": "electric field gradients and quadrupole couplings", "method": {"name": "r²SCAN", "program": "dft", "known_error": "These runs use's own PAW data, which differ from the ground state's."}, "notes": ["The gradients are for atoms at rest. Vzz is the tensor's principal value of largest size. A coupling is the size of eQVzz/h, for the isotope's tabulated quadrupole moment Q (Stone, IAEA, INDC(NDS)-0833, 2021).", "Spin–orbit coupling is left out, which can move the gradients at and beside Au. In our tests it moved some heavy elements' by next to nothing, and Bi's in Bi₂Se₃ by over half.", "The remaining notes are on the crystal's structure and ground state.", "With spin–orbit coupling a gap in r²SCAN is usually too narrow, so it needn't be nearer the real one than the gap without."], "structure": {"cell": {"a": 3.358, "c": 20.704}, "sites": [["Co", "3a", 0, 0, 0], ["Au", "3b", 0, 0, 0.5], ["S", "6c", 0, 0, 0.3883]], "relaxed_in": "r²SCAN", "starting_structure": "a guess, made by putting other elements into a known structure and scaling its cell"}, "values": {"sites": {"Co": {"Vzz_1e21_V_per_m2": 3.84, "asymmetry": 0.0, "isotope": "59Co", "quadrupole_coupling_size_MHz": 39.0, "highest_NQR_line_MHz": 8.37}, "Au": {"Vzz_1e21_V_per_m2": -45.6, "asymmetry": 0.0, "Vzz_axis": "along c (towards a neighbouring S)", "isotope": "197Au", "quadrupole_coupling_size_MHz": 603, "highest_NQR_line_MHz": 301}, "S": {"Vzz_1e21_V_per_m2": 4.55, "asymmetry": 0.0, "isotope": "33S", "quadrupole_coupling_size_MHz": 7.64, "highest_NQR_line_MHz": 3.82}}}, "ground_state": {"method": "r²SCAN", "program": "dft", "energy_above_hull_meV_per_atom": 0, "magnetic_order": "none"}, "notes_on_the_results": {"notes": ["By Löwdin's projections in the DFT code, Au's d orbitals hold 9.66 electrons, and dxy + dx²−y² − (dxz + dyz)/2 − dz² is +0.25, with z along the axis of Vzz. These counts move charge from anions to cations, so they compare only between sites with like neighbours, and to about 0.03 electron. A positive imbalance makes Vzz more positive, but uneven p orbitals, which aren't counted, often outweigh it.", "The gradient at Au is less sure than the known error says. Those of linear gold(I) were 11 to 38% too small, and those of square-planar gold(III) up to 1.9 mm/s off, most of all where the measured one is near zero.", "The remaining notes are on the crystal's structure and ground state.", "The crystal's relaxation began in space group P2_1/m with 8 atoms in the primitive cell, and ended within 0.03 Å of the higher symmetry of space group R-3m.", "At its size, the gap in r²SCAN is typically 20 to 40% too narrow, by our tests, and can be under half the real one."]}, "run_times": {"this_property": ["r²SCAN single point with electric field gradients (4 atoms, 722 k-points): 15 s on 4 vCPUs (Intel Xeon).", "r²SCAN single point (4 atoms, 722 k-points): 13 s on 4 vCPUs (Intel Xeon).", "Together these used 1.9 vCPU-minutes."]}}